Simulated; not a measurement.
{"formula": "Zr6NiS2", "space_group": "P-62m", "property": "orbital make-up of the electronic states", "method": {"name": "r²SCAN, with Löwdin's projections of the states", "program": "our DFT code", "known_error": "In our tests on 61 crystals, our DFT code and VASP agreed within 0.05 eV on a centre and 1 point on a share nine times in ten, but another choice of orbitals often changes a share by 10 to 60% of itself, and typically moves a centre by 0.1 eV, or by 0.3 for an early metal's d and 0.7 for a metal's p."}, "notes": ["Our DFT code projects the states on free atoms' orbitals, made orthogonal by Löwdin's method, and our own script averages over energy, so counts and shares are approximate.", "A shell's centre is the mean energy of the middle 80% of its filled states, over all its element's atoms, and its marks are the means around their 10% and 90% points. Its count includes its share of the bonds, so a formally empty shell has one too.", "Energies are from the Fermi level, and states are counted down to −12 eV, or −17 for Zr 4d and S 3p. A shell may have gaps between its marks, so its centre is a mean and needn't be a level. Weight in a distant band can pull a mark far out, and the centre too.", "Densities of states are of both spins, and are converged to about 5%, except beside narrow peaks and in dips. Those at the Fermi level are averaged over about 0.1 eV, so beside a steep edge they take in its tail.", "The rest of the states lies in shells that aren't named, such as most elements' outer s, or in no orbital, as between the atoms. Most metals' empty p shells aren't projected on, so their neighbours' counts and shares take in part of that weight."], "caution": "The crystal's structure or ground state is in some doubt; see the notes after the results.", "values": {"filled_shells": {"Zr 4d": {"electrons_per_atom": 3.2, "centre_eV": -1.91, "lower_mark_eV": -5.6, "upper_mark_eV": -0.4}, "Ni 3d": {"electrons_per_atom": 8.7, "centre_eV": -2.73, "lower_mark_eV": -3.2, "upper_mark_eV": -1.2}, "S 3p": {"electrons_per_atom": 4.5, "centre_eV": -5.82, "lower_mark_eV": -6.7, "upper_mark_eV": -4.0}}, "states_at_the_fermi_level_per_eV_per_atom": 0.52, "mean_states_per_eV_per_atom_in_ranges_from_the_fermi_level": {"−1.5 to 0 eV": 0.91, "−0.3 to 0 eV": 0.67, "0 to 0.3 eV": 0.51, "0 to 1.5 eV": 0.68}, "shares_at_the_fermi_level_percent": {"Zr 4d": 78, "Ni 3d": 10, "S 3p": 2, "the rest": 9}, "states_at_the_fermi_level_per_eV_per_atom_of_its_element": {"Zr 4d": 0.61, "Ni 3d": 0.47, "S 3p": 0.054}}, "structure": {"cell": {"a": 7.285, "c": 3.606}, "sites": [["Zr", "3f", 0.4183, 0, 0], ["Zr", "3g", 0.7492, 0, 0.5], ["Ni", "1a", 0, 0, 0], ["S", "2d", "1/3", "2/3", 0.5]], "relaxed_in": "r²SCAN", "starting_structure": "a calculated one from the Alexandria database"}, "ground_state": {"method": "r²SCAN", "program": "our DFT code", "energy_above_hull_meV_per_atom": 83, "magnetic_order": "none"}, "notes_on_the_results": {"notes": ["Within 1.5 eV of the Fermi level the density of states, per eV and atom and averaged over about 0.1 eV, is highest (1.28) at −1.25 eV. It stays above half of that from −1.83 to −0.12 eV, which reaches beyond those 1.5 eV. Within 1.5 eV of the Fermi level it is lowest (0.48) at +0.10 eV.", "The remaining notes are on the crystal's structure and ground state.", "The crystal lies 83 meV per atom above another structure of this formula, one built by analogy with a form of Zr₆FeS₂, in space group Pnnm."]}, "run_times": {"this_property": ["Our DFT code, r²SCAN single point with density of states (9 atoms, 360 k-points, 2,178-point k-mesh for the density of states): 13 s on 16 vCPUs (AMD EPYC)."]}}